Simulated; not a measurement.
{"formula": "BiNiIrO6", "space_group": "P4_2nm", "property": "magnetic ground state among collinear orders", "method": {"name": "r²SCAN+U (U = 2.4 eV on Ni)", "program": "The DFT code, and the DFT code for spin–orbit coupling, in r²SCAN's locally collinear form", "known_error": "On oxides and halides with a U in our tests, it told rightly whether a magnet has a net moment or is an antiferromagnet in 158 of 184, missed measured ordered moments by 0.3 μB on average, and gave an order to 10 of 11 that really have none. Its competing phases and elements may have used one too. Put on one zero, their energies agreed within 0.13 meV per atom in nine of ten, but about one magnetic run in fifty ended in another state."}, "notes": ["The moments are spins alone, and a site's is that within a sphere whose radius is about 0.4 of its atom's shortest bond. That holds only a third to three quarters of a 4d or 5d ion's spin.", "A label such as O1 counts that element's sites, in the structure's order.", "The values with spin–orbit coupling rest on a further run, with no atom moved and the spins started along c. All the others leave it out.", "The magnetic orders were compared without spin–orbit coupling, which is strong on Ir, and can change which is lowest."], "caution": "Some of these results are doubtful; see the notes after them.", "structure": {"cell": {"a": 4.68, "c": 9.576}, "sites": [["Bi", "2a", 0, 0, 0], ["Ni", "2a", 0, 0, 0.3307], ["Ir", "2a", 0, 0, 0.6668], ["O", "4c", 0.18, 0.18, 0.503], ["O", "4c", 0.1938, 0.1938, 0.8176], ["O", "4c", 0.2079, 0.2079, 0.171]], "relaxed_in": "r²SCAN+U (U = 2.4 eV on Ni)", "starting_structure": "a calculated one from the Alexandria database"}, "values": {"magnetic_order": "antiferromagnetic", "kind_of_order_is_decided_in_this_method": true, "net_moment_μB_per_formula_unit": 0.0, "site_moments_μB": {"Ni": [1.68, -1.68], "Ir": [0.75, -0.75], "O1": [0.09, -0.09], "O2": [0.14, -0.14], "O3": [0.09, -0.09]}, "with_spin_orbit": {"sizes_of_spin_moments_μB": {"Ni": 1.68, "Ir": 0.69}}, "without_it_on_the_same_k_points": {"sizes_of_spin_moments_μB": {"Ni": 1.68, "Ir": 0.76}}, "list_of_orders": [{"order": "the ground state's order (spins opposed in none of the Ir–Ni pairs at 3.22 Å, half at 3.67 Å, all of the Ni–Ni pairs at 4.69 Å and all of the Ir–Ni pairs at 6.35 Å)", "energy_meV_per_magnetic_atom": -33}, {"order": "spins opposed in none of the Ir–Ni pairs at 3.22 Å, half at 3.67 Å, half of the Ni–Ni pairs at 4.69 Å and all of the Ir–Ni pairs at 6.35 Å", "energy_meV_per_magnetic_atom": -16.6}, {"order": "spins opposed in none of the Ir–Ni pairs at 3.22 Å, half at 3.67 Å, half of the Ni–Ni pairs at 4.69 Å and none of the Ir–Ni pairs at 6.35 Å", "energy_meV_per_magnetic_atom": -16.4}, {"order": "spins opposed in all of the Ir–Ni pairs at 3.22 Å, half at 3.67 Å, all of the Ni–Ni pairs at 4.69 Å and none of the Ir–Ni pairs at 6.35 Å", "energy_meV_per_magnetic_atom": -15.2}, {"order": "parallel spins", "energy_meV_per_magnetic_atom": 0}, {"order": "Ir opposed to Ni (spins opposed in all of the Ir–Ni pairs at 3.22 Å, all at 3.67 Å, none of the Ni–Ni pairs at 4.69 Å and all of the Ir–Ni pairs at 6.35 Å)", "energy_meV_per_magnetic_atom": 8.3}]}, "ground_state": {"method": "r²SCAN+U", "program": "The DFT code, and the DFT code for spin–orbit coupling, in r²SCAN's locally collinear form", "energy_above_hull_meV_per_atom": 9}, "notes_on_the_results": {"notes": ["By their coarse meshes of k-points, the list's energies can be several meV off.", "Spins are parallel out to 3.22 Å, and opposed in half of the Ir–Ni pairs at 3.66 Å and in all of the Ir–Ir pairs at 4.68 Å.", "This is the lowest state found from 16 collinear starts. The list's distances and energies, per Ni or Ir atom, are from rougher runs with fewer k-points, on the structure relaxed from parallel spins. With the two compared states relaxed and with the full k-points, this state lies 35 meV per Ni or Ir atom below parallel spins. The list leaves out further states, from −8.6 up. In the list, the state at +8.3 is a metal.", "The electrons with a U may settle in several states, and this is the lowest that a search found in this cell.", "The crystal has moments on Ir, which has no U, and in our tests on such compounds the gap in r²SCAN+U was typically a third of HSE06's.", "That build's U acts on slightly different orbitals, and its runs started from the ground state's moments, but not from its filling of the orbitals. The two runs' gaps are 0.45 eV with the coupling and 0.43 eV without it. The gap with the coupling is given as it stands, so its difference from the ground state's own gap includes the change of PAW data.", "With spin–orbit coupling, Ir's spin density can point many ways within each atom, and r²SCAN has no unique form for that. The run with it takes the locally collinear form, which follows the spin's direction at each point. The gap and Ir's spin can depend strongly on that choice, and on the code. The projected form, which is the DFT code's default and takes only the spin along one axis, tends to give narrower gaps, and the multicollinear form wider ones. None is known to be the most accurate.", "The integral of the spin density's size, whatever its direction, is 3.52 μB per formula unit with the coupling and 3.67 without it."]}}